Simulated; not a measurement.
{"formula": "NaCaI3", "space_group": "P-6c2", "property": "relaxed structure and formation energy", "method": {"name": "r²SCAN+rVV10", "program": "our DFT code"}, "notes": ["A learned potential took the relaxation's first steps, and DFT finished it. No distortion of lower symmetry was looked for, except any that an order of spins or orbitals brings, so the crystal may be unstable against one.", "The values with spin–orbit coupling rest on a further run, with no atom moved. All the others leave it out. In our tests on six compounds, our DFT code and VASP differed by 0.01 eV per atom on average in the coupling's effect on the formation energy.", "The hull is built from a list of measured and predicted phases of these elements, in the same method. Most of those were relaxed by a learned potential and then loosely by DFT, which in a few left the potential's cell as it was.", "The formation energy is relative to bcc Na, fcc Ca and solid I₂.", "Our list of phases has no other structure of this formula, so none was compared.", "The gap of a halide in r²SCAN+rVV10 is typically 25 to 35% too narrow, by our tests.", "With spin–orbit coupling a gap in r²SCAN+rVV10 is usually too narrow, so it needn't be nearer the real one than the gap without."], "structure": {"cell": {"a": 7.555, "c": 7.658}, "sites": [["Na", "2a", 0, 0, 0], ["Ca", "2c", "1/3", "2/3", 0], ["I", "6k", 0.0027, 0.3415, 0.25]], "relaxed_in": "r²SCAN+rVV10", "before_relaxation": {"source": "a calculated one from the Alexandria database", "space_group": "P-6c2", "cell": {"a": 7.825, "c": 7.832}, "sites": [["Na", "2a", 0, 0, 0], ["Ca", "2c", "1/3", "2/3", 0], ["I", "6k", 0.0202, 0.3452, 0.25]]}}, "values": {"formation_energy_eV_per_atom": -1.654, "energy_above_hull_meV_per_atom": 44, "cohesive_energy_eV_per_atom": 3.2, "band_gap_eV": 3.8, "gap_is_direct": false, "least_direct_gap_eV": 3.9, "density_g_per_cm3": 3.89, "volume_Å3_per_atom": 37.86, "magnetic_order": "none", "formation_energy_with_spin_orbit_eV_per_atom": -1.636, "band_gap_with_spin_orbit_eV": 3.46, "least_direct_gap_with_spin_orbit_eV": 3.78, "dimensions_of_bonding": 3, "is_polar": false, "nearest_neighbours_Å": {"Ca–I": 3.13, "Na–I": 3.2}, "neighbours": {"Na": "6 I at 3.20 Å [NaI₆ octahedron]", "Ca": "6 I at 3.13 Å [CaI₆ octahedron, angles 87 to 94°]", "I": "2 Ca at 3.13 Å and 2 Na at 3.20 Å"}, "shortest_distances_of_other_pairs_Å": {"Na–Na": 3.83, "Ca–Ca": 3.83}, "lowest_mixture_of_other_formulas": [{"formula": "CaI2", "space_group": "P-3m1", "share_of_atoms": 0.6, "formation_energy_eV_per_atom": -1.849, "structure_is_from": "the Materials Project"}, {"formula": "NaI", "space_group": "Fm-3m", "share_of_atoms": 0.4, "formation_energy_eV_per_atom": -1.472, "structure_is_from": "the Materials Project"}], "energy_above_that_mixture_meV_per_atom": 44}, "notes_on_the_results": {"notes": ["Through its 6 I, Na shares faces with 2 Na, edges with 3 Ca, and corners with 6 Ca. Through its 6 I, Ca shares faces with 2 Ca, edges with 3 Na, and corners with 6 Na.", "No moments survive from a start with parallel spins.", "The band gap is indirect, from Γ to K. The least direct gap lies at K."], "on_the_method": {"known_error": "On compounds with a large volume per atom in our tests, it missed measured formation enthalpies by 0.06 eV per atom and volumes by 1.7% on average. Its competing phases and elements may have used any of our builds. Put on one zero, their energies agreed within 0.13 meV per atom in nine of ten, but about one magnetic run in fifty ended in another state."}}, "run_times": {"relaxation_and_ground_state": ["The learned potential PET-MAD, first guess at the structure, which DFT may not use (10 atoms): 14 s on 4 vCPUs (AMD EPYC).", "Our DFT code, r²SCAN+rVV10 single point, 2 runs (10 atoms, 3×3×3 k-mesh): 4 s and 9 s (spin-polarised) on 4 vCPUs (AMD EPYC).", "Our DFT code, r²SCAN+rVV10 relaxation (10 atoms, 3×3×3 k-mesh, 6 steps): 9 s on 4 vCPUs (AMD EPYC).", "Our DFT code, r²SCAN+rVV10 relaxation (10 atoms, 5×5×5 k-mesh, 2 steps): 9 s on 16 vCPUs (Intel Xeon).", "Our DFT code, r²SCAN+rVV10 single point with band energies, 2 runs (10 atoms, 3×3×3 k-mesh): 8 s (bands at 12 k-points) and 11 s (bands at 29 k-points) on 4 vCPUs (AMD EPYC).", "Our DFT code, r²SCAN+rVV10+SOC single point with band energies, 2 runs (10 atoms, 3×3×3 k-mesh): 7 s (bands at 9 k-points) and 19 s (with a search for the band edges over many further k-points) on 16 vCPUs.", "Together these used 13 vCPU-minutes."]}}